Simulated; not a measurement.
{"formula": "C14H14CoN2O4", "space_group": "P-1", "property": "electric field gradients and quadrupole couplings", "method": {"name": "r²SCAN+rVV10", "program": "dft", "known_error": "In our tests on 74 crystals, none a known magnet or with a U, 83 quadrupole couplings lay typically 10% from the measured ones, but small ones can be far off, and in four salts with nearly degenerate d orbitals Fe's Mössbauer splittings were mostly 1.6 to 3 times too large."}, "notes": ["The gradients are for atoms at rest. Vzz is the tensor's principal value of largest size. A coupling is the size of eQVzz/h, for the isotope's tabulated quadrupole moment Q (Stone, IAEA, INDC(NDS)-0833, 2021). A site's number counts its element's sites in the structure's order.", "The gradients are those of the magnetic state, whose order, uneven filling of the orbitals or slight distortion can give a site a gradient or an asymmetry that the structure's symmetry forbids. Where it makes a site's atoms differ, the largest is given. An NQR line leaves out the hyperfine field of that order, which would split it.", "Our tests had no ²H, and no ¹⁴N in a molecule. Where water or a CH₃, NH₃ or NH₄ group turns, a measured coupling is an average, and can be far smaller.", "The remaining notes are on the crystal's structure and ground state.", "Without a U, the gap in r²SCAN+rVV10 of a compound with moments on an open d shell can be several times too narrow.", "r²SCAN+rVV10 can choose the wrong magnetic order, or give one to a crystal that really has none."], "caution": "Some of these results are doubtful; see the notes after them.", "values": {"sites": {"N1": {"Vzz_1e21_V_per_m2": -7.42, "asymmetry": 0.26, "isotope": "14N", "quadrupole_coupling_size_MHz": 3.67, "highest_NQR_line_MHz": 2.99}, "N2": {"Vzz_1e21_V_per_m2": -7.26, "asymmetry": 0.25, "isotope": "14N", "quadrupole_coupling_size_MHz": 3.59, "highest_NQR_line_MHz": 2.92}, "H1": {"Vzz_1e21_V_per_m2": 2.82, "asymmetry": 0.06, "isotope": "2H", "quadrupole_coupling_size_MHz": 0.195, "highest_NQR_line_MHz": 0.149}, "H2": {"Vzz_1e21_V_per_m2": 2.67, "asymmetry": 0.08, "isotope": "2H", "quadrupole_coupling_size_MHz": 0.185, "highest_NQR_line_MHz": 0.142}, "H3": {"Vzz_1e21_V_per_m2": 2.8, "asymmetry": 0.07, "isotope": "2H", "quadrupole_coupling_size_MHz": 0.193, "highest_NQR_line_MHz": 0.148}, "H4": {"Vzz_1e21_V_per_m2": 2.64, "asymmetry": 0.08, "isotope": "2H", "quadrupole_coupling_size_MHz": 0.183, "highest_NQR_line_MHz": 0.141}, "H5": {"Vzz_1e21_V_per_m2": 2.84, "asymmetry": 0.03, "isotope": "2H", "quadrupole_coupling_size_MHz": 0.196, "highest_NQR_line_MHz": 0.148}, "H6": {"Vzz_1e21_V_per_m2": 2.79, "asymmetry": 0.06, "isotope": "2H", "quadrupole_coupling_size_MHz": 0.193, "highest_NQR_line_MHz": 0.147}, "H7": {"Vzz_1e21_V_per_m2": 2.91, "asymmetry": 0.07, "isotope": "2H", "quadrupole_coupling_size_MHz": 0.201, "highest_NQR_line_MHz": 0.154}, "H8": {"Vzz_1e21_V_per_m2": 2.88, "asymmetry": 0.06, "isotope": "2H", "quadrupole_coupling_size_MHz": 0.199, "highest_NQR_line_MHz": 0.152}, "H9": {"Vzz_1e21_V_per_m2": 2.85, "asymmetry": 0.04, "isotope": "2H", "quadrupole_coupling_size_MHz": 0.197, "highest_NQR_line_MHz": 0.15}, "H10": {"Vzz_1e21_V_per_m2": 2.85, "asymmetry": 0.02, "isotope": "2H", "quadrupole_coupling_size_MHz": 0.197, "highest_NQR_line_MHz": 0.149}, "H11": {"Vzz_1e21_V_per_m2": 2.86, "asymmetry": 0.03, "isotope": "2H", "quadrupole_coupling_size_MHz": 0.198, "highest_NQR_line_MHz": 0.15}, "H12": {"Vzz_1e21_V_per_m2": 2.76, "asymmetry": 0.03, "isotope": "2H", "quadrupole_coupling_size_MHz": 0.19, "highest_NQR_line_MHz": 0.144}, "H13": {"Vzz_1e21_V_per_m2": 2.8, "asymmetry": 0.01, "isotope": "2H", "quadrupole_coupling_size_MHz": 0.193, "highest_NQR_line_MHz": 0.146}, "H14": {"Vzz_1e21_V_per_m2": 2.82, "asymmetry": 0.02, "isotope": "2H", "quadrupole_coupling_size_MHz": 0.195, "highest_NQR_line_MHz": 0.147}, "Co": {"Vzz_1e21_V_per_m2": -17.1, "asymmetry": 0.12, "Vzz_axis": "at 80° to its shortest bond (to O)", "isotope": "59Co", "quadrupole_coupling_size_MHz": 173, "highest_NQR_line_MHz": 37.1}, "C1": {"Vzz_1e21_V_per_m2": 3.16, "asymmetry": 0.21}, "C2": {"Vzz_1e21_V_per_m2": 3.22, "asymmetry": 0.77}, "C3": {"Vzz_1e21_V_per_m2": 3.04, "asymmetry": 0.15}, "C4": {"Vzz_1e21_V_per_m2": 2.83, "asymmetry": 0.78}, "C5": {"Vzz_1e21_V_per_m2": 3.3, "asymmetry": 0.34}, "C6": {"Vzz_1e21_V_per_m2": 3.25, "asymmetry": 0.37}, "C7": {"Vzz_1e21_V_per_m2": 3.79, "asymmetry": 0.47}, "C8": {"Vzz_1e21_V_per_m2": 3.08, "asymmetry": 0.75}, "C9": {"Vzz_1e21_V_per_m2": 2.71, "asymmetry": 0.14}, "C10": {"Vzz_1e21_V_per_m2": 3.04, "asymmetry": 0.09}, "C11": {"Vzz_1e21_V_per_m2": 3.19, "asymmetry": 0.78}, "C12": {"Vzz_1e21_V_per_m2": 0.64, "asymmetry": 0.36}, "C13": {"Vzz_1e21_V_per_m2": 3.85, "asymmetry": 0.32}, "C14": {"Vzz_1e21_V_per_m2": -0.56, "asymmetry": 0.99}, "O1": {"Vzz_1e21_V_per_m2": -12.5, "asymmetry": 0.68, "isotope": "17O", "quadrupole_coupling_size_MHz": 7.72, "highest_NQR_line_MHz": 2.16}, "O2": {"Vzz_1e21_V_per_m2": -9.8, "asymmetry": 0.8, "isotope": "17O", "quadrupole_coupling_size_MHz": 6.06, "highest_NQR_line_MHz": 1.66}, "O3": {"Vzz_1e21_V_per_m2": -12.0, "asymmetry": 0.75, "isotope": "17O", "quadrupole_coupling_size_MHz": 7.45, "highest_NQR_line_MHz": 2.05}, "O4": {"Vzz_1e21_V_per_m2": -10.6, "asymmetry": 0.63, "isotope": "17O", "quadrupole_coupling_size_MHz": 6.56, "highest_NQR_line_MHz": 1.85}}}, "structure": {"cell": {"a": 7.8, "b": 8.944, "c": 10.484, "alpha": 109.18, "beta": 99.83, "gamma": 99.99}, "sites": [["N", "2i", 0.158, 0.176, 0.3344], ["N", "2i", 0.1712, 0.7969, 0.9698], ["H", "2i", -0.0183, 0.6262, 0.9964], ["H", "2i", 0.0382, 0.5951, 0.2235], ["H", "2i", 0.0323, 0.9752, 0.6209], ["H", "2i", 0.0439, 0.7678, 0.4014], ["H", "2i", 0.3131, 0.3641, 0.8852], ["H", "2i", 0.3418, 0.3474, 0.3042], ["H", "2i", 0.3489, 0.5725, 0.5186], ["H", "2i", 0.3647, 0.7453, 0.7034], ["H", "2i", 0.3655, 0.9449, 0.9227], ["H", "2i", 0.3454, 0.1199, 0.6165], ["H", "2i", 0.4199, 0.4162, 0.0649], ["H", "2i", 0.4777, 0.2657, 0.9339], ["H", "2i", 0.4888, 0.8356, 0.4731], ["H", "2i", 0.4927, 0.6897, 0.3137], ["Co", "2i", 0.1672, 0.984, 0.155], ["C", "2i", 0.0458, 0.266, 0.5387], ["C", "2i", 0.0513, 0.148, 0.4159], ["C", "2i", 0.0534, 0.5227, 0.8031], ["C", "2i", 0.0635, 0.6466, 0.927], ["C", "2i", 0.1559, 0.4239, 0.5826], ["C", "2i", 0.1607, 0.5523, 0.7153], ["C", "2i", 0.2261, 0.1855, 0.9717], ["C", "2i", 0.2604, 0.3279, 0.3741], ["C", "2i", 0.2629, 0.4531, 0.4948], ["C", "2i", 0.2749, 0.7084, 0.7615], ["C", "2i", 0.2762, 0.8247, 0.8873], ["C", "2i", 0.3669, 0.3178, 0.9633], ["C", "2i", 0.388, 0.887, 0.293], ["C", "2i", 0.4844, 0.1793, 0.6287], ["O", "2i", 0.0948, 0.1108, 0.8674], ["O", "2i", 0.2215, 0.8452, 0.2845], ["O", "2i", 0.2499, 0.1572, 0.0824], ["O", "2i", 0.4446, 0.9816, 0.2343]], "relaxed_in": "r²SCAN+rVV10", "starting_structure": "a measured one from the Crystallography Open Database"}, "ground_state": {"method": "r²SCAN+rVV10", "program": "dft", "energy_above_hull_meV_per_atom": 165, "magnetic_order": "antiferromagnetic"}, "notes_on_the_results": {"notes": ["By Löwdin's projections, Co's d orbitals hold 7.25 electrons, and dxy + dx²−y² − (dxz + dyz)/2 − dz² is −0.54, with z along the axis of Vzz. These counts move charge from anions to cations, so they compare only between sites with like neighbours, and to about 0.03 electron. A positive imbalance makes Vzz more positive, but uneven p orbitals, which aren't counted, often outweigh it.", "Where the asymmetry is near 1, Vzz's sign and axis say little.", "The remaining notes are on the crystal's structure and ground state.", "Its volume ends 5% smaller than in the measured structure from which it began. The calculation leaves out thermal and zero-point expansion."]}, "run_times": {"this_property": ["r²SCAN+rVV10 single point with electric field gradients (140 atoms, 48 k-points, spin-polarised): 13 min on 16 vCPUs (AMD EPYC).", "r²SCAN+rVV10 single point (140 atoms, 48 k-points, spin-polarised): 17 min on 16 vCPUs (AMD EPYC).", "Together these used 8.1 vCPU-hours."]}}